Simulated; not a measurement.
{"formula": "TlNiPuF6", "space_group": "P-31c", "property": "magnetic ground state among collinear orders", "method": {"name": "r²SCAN+U (U = 2.4 eV on Ni)", "program": "dft", "known_error": "On oxides and halides with a U in our tests, it told rightly whether a magnet has a net moment or is an antiferromagnet in 158 of 184, missed measured ordered moments by 0.3 μB on average, and gave an order to 10 of 11 that really have none."}, "notes": ["The moments are spins alone, and a site's is that within a sphere whose radius is about 0.4 of its atom's shortest bond.", "The values with spin–orbit coupling rest on a further run, with no atom moved and the spins started along c. All the others leave it out. A small change in an actinide's spin doesn't show that the coupling matters little.", "A partly filled 5f shell has several states in r²SCAN, and a calculation can end in one that is up to 0.1 eV per atom above the lowest, with another gap and another ranking of the magnetic orders.", "The moments on plutonium are the spins alone, without the orbital moment, which opposes the spin and is usually as large or larger. The real moments on plutonium, and their order, may be quite different, or they may vanish. With five 5f electrons plutonium's real moment is about 1 μB at most, and with six it is zero, so a larger spin here doesn't mean a larger real moment.", "r²SCAN puts the filled 5f levels of plutonium too high and the empty ones too low, so the real gap may be much wider than r²SCAN's, as it was by 1.5 to 2 eV in our tests of three dioxides.", "With spin–orbit coupling a gap in r²SCAN+U is usually too narrow, so it needn't be nearer the real one than the gap without."], "caution": "Some of these results are doubtful; see the notes after them.", "values": {"magnetic_order": "antiferromagnetic", "kind_of_order_is_decided_in_this_method": false, "net_moment_μB_per_formula_unit": 0.0, "site_moments_μB": {"Ni": [1.75, -1.75], "Pu": [4.38, -4.38], "F": [0.04, -0.04]}, "with_spin_orbit": {"sizes_of_spin_moments_μB": {"Ni": 1.74, "Pu": 4.23}}, "without_it_on_the_same_k_points": {"sizes_of_spin_moments_μB": {"Ni": 1.75, "Pu": 4.38}}, "list_of_orders_from_another_structure_or_filling": [{"order": "spins opposed in 2/3 of the Ni–Pu pairs at 3.40 Å and all at 5.59 Å", "energy_meV_per_magnetic_atom": -151}, {"order": "spins opposed in 2/3 of the Ni–Pu pairs at 3.40 Å and none at 5.59 Å", "energy_meV_per_magnetic_atom": -151}, {"order": "spins opposed in 2/3 of the Ni–Pu pairs at 3.40 Å and half at 5.59 Å", "energy_meV_per_magnetic_atom": -151}, {"order": "spins opposed in 1/3 of the Ni–Pu pairs at 3.40 Å and none at 5.59 Å", "energy_meV_per_magnetic_atom": -149}, {"order": "Ni opposed to Pu (spins opposed in all of the Ni–Pu pairs at 3.40 Å and all at 5.59 Å)", "energy_meV_per_magnetic_atom": -2.9}, {"order": "the ground state's order (spins opposed in all of the Ni–Pu pairs at 3.40 Å and none at 5.59 Å)", "energy_meV_per_magnetic_atom": -2.9}, {"order": "parallel spins", "energy_meV_per_magnetic_atom": 0}]}, "structure": {"cell": {"a": 5.855, "c": 11.311}, "sites": [["Tl", "2b", 0, 0, 0], ["Ni", "2c", "1/3", "2/3", 0.25], ["Pu", "2d", "2/3", "1/3", 0.25], ["F", "12i", 0.0352, 0.3917, 0.1512]], "relaxed_in": "r²SCAN+U (U = 2.4 eV on Ni)", "starting_structure": "a calculated one from the Alexandria database"}, "ground_state": {"method": "r²SCAN+U", "program": "dft", "energy_above_hull_meV_per_atom": 139}, "notes_on_the_results": {"notes": ["By their coarse meshes of k-points, the list's energies can be several meV off.", "The magnetic order is undecided, since the lowest states are too close to rank with confidence. One of them has a net moment of 3.0 μB per formula unit, and the values are for another. Spins are opposed in all of the Ni–Pu pairs at 3.38 Å. The spins form alternating (100) layers, 1.7 to 3.4 Å apart.", "This is the lowest state found from 18 collinear starts. The list's distances and energies, per Ni or Pu atom, are from rougher runs with fewer k-points, on the structure to which parallel spins first relaxed. With the two compared states relaxed and with the full k-points, this state lies 2.8 meV per Ni or Pu atom below parallel spins. The order that is lowest in the list ends 1.1 meV per Ni or Pu atom above this one. The list leaves out further states, from −149 up. In the list, the states at −2.9 and 0 are metals.", "Parallel spins gain 154 meV per Ni or Pu atom on leaving the crystal's symmetry, under which the electrons share a degenerate level's orbitals equally. That comes from filling some of those orbitals rather than others, together with the distortion, and mostly from the filling if the atoms hardly move. The comparison of the orders allows for it.", "A distortion to a lower symmetry shifts atoms by up to 0.03 Å, which is averaged out in the structure that is given. Before that averaging, Pu has 6 F (4 at 2.29 and 2 at 2.32 Å).", "The list is from before parallel spins gained 154 meV per Ni or Pu atom, so its differences hold much of that gain, and aren't couplings of the spins."]}}